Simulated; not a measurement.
{"formula": "Y6Co2Ir", "space_group": "C2/m", "property": "Bader charges", "method": {"name": "r²SCAN, with Bader's analysis of the density", "program": "our DFT code", "known_error": "In our tests on over 100 crystals, our DFT code's and VASP's mean charges of an element differed by 0.01 e in the median, and by about 0.3 e at most, in perchlorates, where our DFT code's match a calculation with all the electrons."}, "notes": ["Sites are numbered by element in the order of the structure's list, and are given only where an element's atoms differ by 0.05 e or more.", "A Bader charge is not an oxidation state: in a salt it's usually smaller, and in an alloy it also counts how the atoms share the space.", "Our own script averages the atoms' charges, and gives any maximum of the density on a bond between two like atoms of a non-metal or metalloid to those atoms.", "Electrons between the atoms, as in an electride, count as an atom's unless the density has a maximum there.", "The values leave out spin–orbit coupling.", "The remaining notes are on the crystal's structure and ground state.", "r²SCAN puts the magnetic metals Cr, Fe and Co too low in energy beside many of their compounds, so one that has been made can seem unstable, most of all where that element is among its competing phases.", "r²SCAN can give a metal moments that are too large, or that the real one lacks, and can choose the wrong order."], "caution": "The crystal's structure or ground state is in some doubt; see the notes after the results.", "structure": {"cell": {"a": 13.403, "b": 9.502, "c": 9.466, "beta": 134.79}, "sites": [["Y", "4i", 0.2364, 0, 0.4193], ["Y", "4i", 0.2424, 0, 0.0588], ["Y", "8j", 0.0009, 0.2431, 0.3257], ["Y", "8j", 0.1714, 0.3131, 0.1655], ["Co", "4i", 0.1088, 0, 0.5838], ["Co", "4i", 0.4951, 0, 0.8362], ["Ir", "2a", 0, 0, 0], ["Ir", "2d", 0, 0.5, 0.5]], "relaxed_in": "r²SCAN", "starting_structure": "a calculated one from the Alexandria database"}, "values": {"mean_charges_e": {"Y": 1.18, "Co": -1.86, "Ir": -3.07}, "charges_of_unlike_sites_e": {"Y1": 1.09, "Y2": 1.16, "Y3": 1.21, "Y4": 1.22, "Ir1": -3.01, "Ir2": -3.12}, "mean_basin_volumes_Å3": {"Y": 19.8, "Co": 26.0, "Ir": 40.4}, "electrons_outside_the_atoms_per_formula_unit": 0.32}, "ground_state": {"method": "r²SCAN", "program": "our DFT code", "energy_above_hull_meV_per_atom": 66, "magnetic_order": "antiferromagnetic"}, "notes_on_the_results": {"notes": ["The density has maxima away from the nuclei, whose 0.32 electrons per formula unit belong to no atom.", "The remaining notes are on the crystal's structure and ground state.", "The crystal's relaxation began in space group Immm with 18 atoms in the primitive cell, and didn't keep that symmetry.", "Against the structure on which the magnetic orders were first compared, the lowest one's relaxation strains the crystal by up to 1.2% and shifts atoms by up to 0.24 Å."]}, "run_times": {"this_property": ["Our DFT code, r²SCAN single point with Bader charges (36 atoms, 108 k-points, spin-polarised): 3.5 min on 16 vCPUs (AMD EPYC)."]}}